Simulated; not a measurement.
{"formula": "LiSrBO3", "space_group": "P2_1/c", "property": "relaxed structure and ground state", "method": {"name": "PBE0", "program": "dft", "in_general": "The crystal is relaxed with density functional theory in a plane-wave PAW code, using PBE0, a hybrid functional with a quarter of exact exchange, with spin. DFT starts from a learned potential's guess (PET-MAD or PET-OMat) where that lies near the starting structure, and from the starting structure too where the guess goes far. A few collinear magnetic orders are tried wherever a moment survives, and the relaxation keeps the starting symmetry unless such an order lowers it. All this is at 0 K, for perfectly ordered crystals, without zero-point energy, spin–orbit coupling, a Hubbard U or long-range dispersion forces. Here r²SCAN relaxes each crystal first and searches its magnetic orders. PBE0 then relaxes it again on a coarser k-mesh, and its energy is corrected to the usual mesh by the change that r²SCAN shows between the two. In HSE06, where we tested it, that leaves an error of about 2 meV per atom in an insulator, and up to 20 in a metal. Where both functionals give a crystal no moments and a gap of over 0.15 eV, and r²SCAN shows that the coarser mesh displaces its structure, that is corrected in the same way."}, "structure": {"cell": {"a": 6.587, "b": 6.64, "c": 7.787, "beta": 123.7}, "sites": [["Li", "4e", 0.0897, 0.0954, 0.1909], ["Sr", "4e", 0.3372, 0.6204, 0.1308], ["B", "4e", 0.2372, 0.1303, 0.9265], ["O", "4e", 0.0629, 0.1042, 0.7181], ["O", "4e", 0.2541, 0.5098, 0.5642], ["O", "4e", 0.3884, 0.2053, 0.4931]], "relaxed_in": "PBE0", "starting_structure": "a measured one from the Crystallography Open Database", "before_relaxation": {"space_group": "P2_1/c", "cell": {"a": 6.48, "b": 6.68, "c": 7.702, "beta": 123.11}, "sites": [["Li", "4e", 0.0928, 0.0914, 0.193], ["Sr", "4e", 0.3344, 0.6238, 0.1324], ["B", "4e", 0.2384, 0.1326, 0.927], ["O", "4e", 0.0618, 0.1105, 0.7178], ["O", "4e", 0.2596, 0.5103, 0.5633], ["O", "4e", 0.3867, 0.2007, 0.494]]}}, "values": {"volume_Å3_per_atom": 11.81, "density_g_per_cm3": 3.59, "formation_energy_eV_per_atom": -2.746, "band_gap_eV": 6.93, "least_direct_gap_eV": 7.17, "magnetic_order": "none"}, "measured": ["Measured at an unlisted temperature: a = 6.480 Å, b = 6.680 Å, c = 7.702 Å and β = 123.11° (Cheng et al., Chemistry of Materials 13, 1841, 2001; COD 4001744). The relaxed volume is 1.5% larger. In the measured cell, the relaxed fractional coordinates put every atom within 0.05 Å of its measured place."], "notes_on_the_results": {"notes": ["Relaxed LiSrBO₃: space group P2_1/c, 24 atoms in the primitive cell, 11.81 Å³ per atom, 3.59 g/cm³", "Neighbours: Li has 5 O at 1.95 to 2.19 Å. Sr has 7 O at 2.51 to 2.70 Å. B has 3 O (1 at 1.37 and 2 at 1.38 Å). O1 has 1 B at 1.38 Å, 2 Li at 2.02 Å and 2 Sr at 2.53 and 2.70 Å. O2 has 1 B at 1.38 Å, 2 Li at 1.95 and 2.10 Å and 2 Sr at 2.51 and 2.56 Å. O3 has 1 B at 1.37 Å, 1 Li at 2.19 Å and 3 Sr (1 at 2.52, 1 at 2.54 and 1 at 2.70 Å). The shortest Li–B distance is 2.35 Å, Li–Li 2.82 Å, Sr–B 3.00 Å, Li–Sr 3.15 Å and Sr–Sr 3.83 Å.", "Formation energy: −2.746 eV per atom, from bcc Li (space group Im-3m), fcc Sr (space group Fm-3m), α-rhombohedral B (space group R-3m) and O₂ molecules.", "Magnetism: no moments.", "r²SCAN had relaxed the crystal to 11.70 Å³ per atom.", "Band gap (PBE0): 6.93 eV, indirect, from the zone-boundary point k = (0.5, 0, 0) to Γ. The least direct gap is 7.17 eV, at a point near k = (0.02, 0, 0.07). On this structure r²SCAN's gap is 5.11 eV, and its least direct gap is 5.34 eV. Here k is in the reciprocal axes of the conventional cell."]}, "run_times": {"this_calculation": ["The learned potential PET-MAD, first guess at the structure, which DFT may not use (24 atoms): 10 s on 4 vCPUs (Intel Xeon).", "r²SCAN single point, 2 runs (24 atoms): 6 s (12 k-points) and 12 s (36 k-points, spin-polarised) on 4 vCPUs (AMD EPYC).", "r²SCAN single point, 2 runs (24 atoms, 150 k-points): 6 to 7 s each on 16 vCPUs (AMD EPYC).", "r²SCAN relaxation (24 atoms, 36 k-points, 6 steps): 6 s on 16 vCPUs (AMD EPYC).", "PBE0 relaxation (24 atoms, 12 k-points, 7 steps): 99 s on 16 vCPUs (AMD EPYC).", "r²SCAN single point with band energies (24 atoms, 36 k-points, bands at 86 k-points): 14 s on 16 vCPUs (Intel Xeon).", "r²SCAN single point with band energies, 2 runs (24 atoms, 36 k-points, bands at 10 k-points): 7 to 8 s each on 4 vCPUs (AMD EPYC).", "PBE0 single point with band energies (24 atoms, 3×3×3 k-mesh, bands at 2 k-points): 30 s on 16 vCPUs (AMD EPYC).", "Together these used 46 vCPU-minutes."]}}